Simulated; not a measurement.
{"formula": "Cs4V2O3S4", "space_group": "Pnma", "property": "electric field gradients and quadrupole couplings", "method": {"name": "r²SCAN+rVV10", "program": "dft", "known_error": "In our tests on 74 crystals, 83 quadrupole couplings of various elements lay typically 10% from the measured ones, and within 25% four times in five, though small ones can be far off."}, "notes": ["The gradients are for atoms at rest. Vzz is the tensor's principal value of largest size. A coupling is the size of eQVzz/h, for the isotope's tabulated quadrupole moment Q (Stone, IAEA, INDC(NDS)-0833, 2021). A site's number counts its element's sites in the structure's order.", "The remaining notes are on the crystal's structure and ground state.", "In our tests on thirteen oxides of pentavalent V, the gap in r²SCAN was from 13% narrower than the measured one to 30% wider, and more often wider."], "caution": "Some of these results are doubtful; see the notes after them.", "values": {"sites": {"Cs1": {"Vzz_1e21_V_per_m2": 5.5, "asymmetry": 0.6, "isotope": "133Cs", "quadrupole_coupling_size_MHz": 0.456, "highest_NQR_line_MHz": 0.094}, "Cs2": {"Vzz_1e21_V_per_m2": 5.63, "asymmetry": 0.81, "isotope": "133Cs", "quadrupole_coupling_size_MHz": 0.467, "highest_NQR_line_MHz": 0.093}, "Cs3": {"Vzz_1e21_V_per_m2": 3.7, "asymmetry": 0.86, "isotope": "133Cs", "quadrupole_coupling_size_MHz": 0.307, "highest_NQR_line_MHz": 0.061}, "Cs4": {"Vzz_1e21_V_per_m2": 2.4, "asymmetry": 0.97, "isotope": "133Cs", "quadrupole_coupling_size_MHz": 0.199, "highest_NQR_line_MHz": 0.038}, "V": {"Vzz_1e21_V_per_m2": -2.94, "asymmetry": 0.12, "Vzz_axis": "towards a neighbouring O", "isotope": "51V", "quadrupole_coupling_size_MHz": 3.7, "highest_NQR_line_MHz": 0.792}, "O1": {"Vzz_1e21_V_per_m2": -3.34, "asymmetry": 0.82, "isotope": "17O", "quadrupole_coupling_size_MHz": 2.07, "highest_NQR_line_MHz": 0.563}, "O2": {"Vzz_1e21_V_per_m2": -0.86, "asymmetry": 0.53, "isotope": "17O", "quadrupole_coupling_size_MHz": 0.533, "highest_NQR_line_MHz": 0.152}, "S1": {"Vzz_1e21_V_per_m2": -4.59, "asymmetry": 0.43, "isotope": "33S", "quadrupole_coupling_size_MHz": 7.71, "highest_NQR_line_MHz": 3.97}, "S2": {"Vzz_1e21_V_per_m2": -3.94, "asymmetry": 0.44, "isotope": "33S", "quadrupole_coupling_size_MHz": 6.61, "highest_NQR_line_MHz": 3.41}}}, "structure": {"cell": {"a": 13.287, "b": 8.718, "c": 12.234}, "sites": [["Cs", "4c", 0.0615, 0.25, 0.1416], ["Cs", "4c", 0.1616, 0.25, 0.4362], ["Cs", "4c", 0.336, 0.25, 0.0025], ["Cs", "4c", 0.4108, 0.25, 0.6458], ["V", "8d", 0.1648, 0.053, 0.7505], ["O", "4c", 0.2021, 0.25, 0.7357], ["O", "8d", 0.2421, 0.0524, 0.206], ["S", "8d", 0.0315, 0.0152, 0.6541], ["S", "8d", 0.1352, 0.0055, 0.9202]], "relaxed_in": "r²SCAN+rVV10", "starting_structure": "a measured one from the Crystallography Open Database"}, "ground_state": {"method": "r²SCAN+rVV10", "program": "dft", "energy_above_hull_meV_per_atom": 0, "magnetic_order": "none"}, "notes_on_the_results": {"notes": ["Among the atoms of V, Vzz lies along 4 different directions.", "By Löwdin's projections, V's d orbitals hold 3.48 electrons, and dxy + dx²−y² − (dxz + dyz)/2 − dz² is −0.06, with z along the axis of Vzz. These counts move charge from anions to cations, so they compare only between sites with like neighbours, and to about 0.03 electron. A positive imbalance makes Vzz more positive, but uneven p orbitals, which aren't counted, often outweigh it.", "Where the asymmetry is near 1, Vzz's sign and axis say little."]}, "run_times": {"this_property": ["r²SCAN+rVV10 single point with electric field gradients (52 atoms, 45 k-points): 54 s on 16 vCPUs (AMD EPYC).", "r²SCAN+rVV10 single point (52 atoms, 45 k-points): 74 s on 16 vCPUs (AMD EPYC).", "Together these used 34 vCPU-minutes."]}}